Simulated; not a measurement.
{"formula": "PbYIO6", "space_group": "P-31c", "property": "spin–orbit splittings at the band edges", "method": {"name": "r²SCAN with spin–orbit coupling", "program": "dft", "known_error": "In our tests on 11 semiconductors with no atom heavier than tellurium, r²SCAN's split-off energies were typically 5% under the measured ones (in Carrier and Wei, arXiv:cond-mat/0403409), while its gaps are usually too narrow, and its spin splittings have had only one test against measurement (Sakano et al., arXiv:1205.3005)."}, "notes": ["The bands, and so the gap, were made self-consistent with spin–orbit coupling, with no atom moved.", "The crystal has an inversion, which with time reversal keeps every level twofold, so no band's spins are split.", "The remaining notes are on the crystal's structure and ground state.", "The gap in r²SCAN is typically 20 to 30% too narrow, by our tests."], "structure": {"cell": {"a": 5.644, "c": 10.079}, "sites": [["Pb", "2b", 0, 0, 0], ["Y", "2c", "1/3", "2/3", 0.25], ["I", "2d", "2/3", "1/3", 0.25], ["O", "12i", 0.0498, 0.399, 0.644]], "relaxed_in": "r²SCAN", "starting_structure": "a calculated one from the Alexandria database"}, "values": {"r²SCAN_gap_without_the_coupling_eV": 2.4, "r²SCAN_gap_with_the_coupling_eV": 2.31, "valence_top_at": "Γ", "conduction_bottom_at": "Γ", "valence_spin_splitting_meV": 0, "valence_spin_splitting_coefficient_α_eV_Å": 0, "conduction_spin_splitting_meV": 0, "conduction_spin_splitting_coefficient_α_eV_Å": 0}, "ground_state": {"method": "r²SCAN", "program": "dft", "energy_above_hull_meV_per_atom": 37, "magnetic_order": "none"}, "notes_on_the_results": {"notes": ["Without the coupling, neither edge is a threefold level that lies clear of the other bands, so no split-off energy is given."]}, "run_times": {"this_property": ["r²SCAN+SOC single point with band energies (18 atoms, 48 k-points, with a search for the band edges over many further k-points): 7 s on 16 vCPUs (AMD EPYC)."]}}